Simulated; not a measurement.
{"formula": "Sr4CoTiO8", "space_group": "Cmmm", "property": "magnetic ground state among collinear orders", "method": {"name": "r²SCAN+U (U = 2.3 eV on Co and 1.4 eV on Ti)", "program": "dft", "known_error": "On oxides and halides with a U in our tests, it told rightly whether a magnet has a net moment or is an antiferromagnet in 158 of 184, missed measured ordered moments by 0.3 μB on average, and gave an order to 10 of 11 that really have none. Its competing phases and elements may have used one too. Put on one zero, their energies agreed within 0.13 meV per atom in nine of ten, but about one magnetic run in fifty ended in another state."}, "notes": ["The moments are spins alone, and a site's is that within a sphere whose radius is about 0.4 of its atom's shortest bond.", "In our tests on oxides, the gap in r²SCAN with a U missed measured ones by 0.5 eV on average, and was about as often too wide as too narrow."], "caution": "Some of these results are doubtful; see the notes after them.", "structure": {"cell": {"a": 5.403, "b": 12.521, "c": 5.396}, "sites": [["Sr", "4i", 0, 0.3554, 0], ["Sr", "4j", 0, 0.1436, 0.5], ["Co", "2a", 0, 0, 0], ["Ti", "2c", 0.5, 0, 0.5], ["O", "4i", 0, 0.1541, 0], ["O", "4j", 0, 0.3417, 0.5], ["O", "8o", 0.2459, 0, 0.2449]], "relaxed_in": "r²SCAN+U (U = 2.3 eV on Co and 1.4 eV on Ti)", "starting_structure": "a guess, made by putting other elements into another crystal's structure, and relaxing or resizing it with learned potentials"}, "values": {"magnetic_order": "antiferromagnetic", "kind_of_order_is_decided_in_this_method": true, "net_moment_μB_per_formula_unit": 0.0, "site_moments_μB": {"Co": [0.98, -0.98]}, "list_of_orders": [{"order": "the ground state's order (spins opposed in half of the Co–Co pairs at 5.40 Å and all at 6.82 Å)", "energy_meV_per_magnetic_atom": -1.7}, {"order": "spins opposed in half of the Co–Co pairs at 5.40 Å and none at 6.82 Å", "energy_meV_per_magnetic_atom": -1.4}, {"order": "spins opposed in half of the Co–Co pairs at 5.40 Å and half at 6.82 Å", "energy_meV_per_magnetic_atom": -1.1}, {"order": "spins opposed in none of the Co–Co pairs at 5.40 Å and all at 6.82 Å", "energy_meV_per_magnetic_atom": -0.1}, {"order": "parallel spins", "energy_meV_per_magnetic_atom": 0}, {"order": "spins opposed in all of the Co–Co pairs at 5.40 Å and half at 6.82 Å", "energy_meV_per_magnetic_atom": 0.4}]}, "ground_state": {"method": "r²SCAN+U", "program": "dft", "energy_above_hull_meV_per_atom": 0}, "notes_on_the_results": {"notes": ["By their coarse meshes of k-points, the list's energies can be several meV off.", "Spins are opposed in half of the Co–Co pairs at 5.40 Å and in all at 6.82 Å.", "This is the lowest state found from 11 collinear starts. The list's distances and energies, per Co, are from rougher runs with fewer k-points, on the structure relaxed from parallel spins. With the full k-points, and relaxed only where that promised a gain, this state lies 1.0 meV per Co below parallel spins. Relaxing this order promised next to no gain, so its structure is the one to which the parallel start relaxed. The list leaves out the state without moments, which lies at +542.", "The electrons with a U may settle in several states, and this is the lowest that a search found in this cell. The orbitals with a U have less symmetry than the starting structure, and the atoms were free to follow. A run that starts from free atoms' orbitals, with high parallel spins, ends instead in a metal with moments of 3.2 μB. That lies 71 meV per atom above the lowest state that a search of the orbitals finds, with both on a starting guess that a learned potential had relaxed and DFT hadn't."]}}